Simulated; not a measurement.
{"material": "amorphous B₆₅Si₃₅ oxide", "family": "silicate glasses and oxynitrides", "design": {"base": "Si", "second": "B", "second_percent": 65, "third": null, "third_percent": 0, "fourth": null, "fourth_percent": 0, "nitrogen": 0}, "nominal_atomic_percent": {"B": 24.3, "O": 62.62, "Si": 13.08}, "method": "One cell of this glass, which learned potentials quenched from the melt and DFT then relaxed. One cell's values scatter about the glass's. Springs kept the hot anions from pairing. So fast a quench leaves more disorder than a real glass has, and the composition may really crystallise or unmix. VASP then calculated the cells in r²SCAN+rVV10 at one k-point, without spin. A cell counts as relaxed if no force is over 0.15 eV/Å. A learned potential proposes how the ions follow a strain or a field, and directions in which it slides are pinned. That can leave one cell's modulus a fifth too high. The moduli are Voigt's averages, an upper bound. Neighbours are counted within 1.32 times the cation's usual distance to its three nearest anions, and their means are over the cations. The mean bond length averages each kind of bond's median. The formation energy is from the elements' crystals and molecules, whose runs had their own cutoff and k-meshes, with no correction. The electrons' responses are plain r²SCAN's. The spectrum is of independent electrons on a finer mesh, with the empty bands raised by HSE06's shift. Tauc's line is fitted where α is 30,000 to 200,000 per cm, and no gap is given where it ends well below the cells' lowest transitions. The index is at 633 nm, from ε∞ in a finite field, with that spectrum's dispersion.", "check_against_measurements": {"summary": "Against measurements on dense films and bulk glasses of oxides and oxynitrides, this method's mean error, and its root-mean-square error in a change, were: density 1% low and 5% (45 cases); Young's modulus 18% low and 21% (29 cases); index 1% high and 3% (34 cases); dielectric constant κ 3% low and 37% (76 cases); Tauc gap 13% low and 23% (31 cases, and 1 with no value). Over amorphous materials of all sorts, they were 1% high and 2% for 50 bond lengths, and 1% high and 13% for 53 coordination numbers. No formation energy or thermal conductivity was compared.", "properties": {"density": {"bar": "met", "least_change_taken_as_resolved": "12%"}, "Young's modulus": {"bar": "missed, with an error in a change of 21% (23% among films), against a bar of 11% and 64% for predicting no change", "least_change_taken_as_resolved": "26%"}, "refractive index": {"bar": "missed, with an error in a change of 4.1% among films, against a bar of 3.5% and 19% for predicting no change", "least_change_taken_as_resolved": "7%"}, "dielectric constant κ": {"bar": "missed, with an error in a change of 37% (45% among films), against a bar of 15% and 90% for predicting no change", "least_change_taken_as_resolved": "57%"}, "Tauc gap": {"bar": "missed, with an error in a change of 23%, against a bar of 9% and 39% for predicting no change", "least_change_taken_as_resolved": "26%"}, "mean bond length": {"bar": "missed, with an error in a change of 2.7% among films, against a bar of 2% and 22% for predicting no change", "least_change_taken_as_resolved": "4%"}, "mean coordination number": {"bar": "missed, with an error in a change of 13% (15% among films), against a bar of 10% and 69% for predicting no change", "least_change_taken_as_resolved": "17%"}}}, "atoms_in_the_cell": {"B": 24, "O": 62, "Si": 13}, "density_g_per_cm3": 1.862, "youngs_modulus_gpa": 27.564, "mean_coordination": 3.324, "mean_bond_length_angstrom": 1.474, "formation_energy_ev_per_atom": -2.676, "static_dielectric_constant": 3.285, "refractive_index": 1.434, "tauc_gap_ev": 8.401, "bulk_modulus_gpa": 14.523, "shear_modulus_gpa": 11.643, "electronic_dielectric_constant": 2.035, "hse06_gap_between_levels_at_gamma_ev": 7.548, "failures": [], "structure_from_the_learned_potential": {"cubic_cell_side_angstrom": 11.231, "positions_angstrom": {"B": [[8.23, 7.194, 9.869], [7.643, 6.478, 0.9], [9.09, 10.805, 7.538], [7.194, 8.014, 2.794], [0.245, 4.042, 6.119], [3.265, 2.738, 0.916], [9.768, 3.559, 7.861], [3.929, 6.012, 0.618], [3.301, 1.586, 9.95], [1.735, 8.781, 3.172], [5.131, 8.228, 4.117], [2.96, 7.728, 6.96], [5.291, 1.9, 5.641], [2.146, 3.975, 4.618], [7.091, 1.081, 7.271], [1.068, 7.503, 8.533], [4.866, 4.141, 6.408], [6.608, 0.974, 9.86], [8.634, 5.776, 7.938], [2.031, 6.761, 10.516], [2.306, 11.059, 6.829], [1.571, 1.481, 8.478], [0.921, 10.381, 4.941], [5.154, 4.064, 1.621]], "O": [[2.9, 5.78, 10.949], [2.077, 8.029, 11.039], [1.918, 10.178, 5.85], [4.616, 9.517, 4.174], [3.798, 2.375, 10.946], [1.438, 0.735, 7.344], [9.795, 1.119, 10.971], [10.608, 4.499, 5.155], [9.445, 10.937, 3.327], [6.345, 3.818, 2.222], [9.456, 2.561, 8.732], [11.039, 3.592, 7.33], [8.253, 0.47, 6.925], [6.463, 1.852, 6.326], [0.019, 0.151, 5.115], [6.492, 0.972, 8.499], [4.289, 9.474, 0.237], [11.181, 8.013, 7.975], [8.627, 2.745, 1.439], [5.896, 10.208, 6.336], [2.778, 5.076, 4.116], [0.354, 1.157, 2.695], [8.883, 8.266, 9.33], [2.29, 7.983, 8.116], [1.838, 7.465, 3.528], [7.832, 0.26, 1.385], [2.733, 2.12, 8.837], [6.883, 10.953, 3.853], [0.561, 1.537, 9.381], [2.423, 9.27, 2.098], [6.485, 8.126, 3.956], [8.114, 5.207, 0.785], [9.815, 11.157, 8.634], [8.841, 4.497, 7.535], [5.104, 5.161, 7.028], [8.694, 4.461, 3.329], [8.139, 5.999, 9.204], [9.005, 6.838, 7.144], [4.958, 5.135, 0.789], [2.028, 2.841, 3.868], [1.934, 2.579, 1.18], [7.388, 1.863, 10.519], [9.198, 9.531, 7.045], [7.687, 7.361, 11.107], [4.105, 3.229, 1.872], [4.373, 7.118, 4.186], [1.586, 3.998, 5.878], [4.154, 8.348, 6.747], [3.978, 7.172, 1.341], [11.167, 3.744, 2.65], [4.811, 0.878, 4.89], [7.146, 6.838, 2.124], [1.092, 6.555, 9.533], [2.432, 6.89, 6.028], [3.577, 10.948, 7.284], [0.875, 9.611, 3.822], [5.03, 9.591, 8.899], [7.941, 9.049, 2.325], [3.385, 0.214, 10.04], [4.56, 3.084, 5.681], [9.77, 2.187, 4.283], [5.921, 0.084, 10.618]], "Si": [[4.679, 9.757, 7.331], [10.208, 1.295, 9.419], [7.999, 10.615, 2.728], [2.859, 6.649, 4.483], [9.577, 8.185, 7.858], [7.917, 4.1, 1.949], [8.404, 1.474, 0.493], [3.182, 8.518, 0.893], [10.042, 3.739, 3.845], [10.485, 0.798, 3.84], [5.602, 10.677, 4.778], [4.634, 10.434, 10.232], [1.094, 2.593, 2.559]]}}, "structure_relaxed_by_dft": {"cubic_cell_side_angstrom": 11.297, "positions_angstrom": {"B": [[8.284, 7.224, 9.965], [7.725, 6.518, 0.947], [9.107, 10.803, 7.56], [7.209, 8.068, 2.816], [0.209, 4.043, 6.207], [3.266, 2.771, 0.965], [9.812, 3.532, 7.957], [4.012, 6.045, 0.553], [3.261, 1.593, 10.05], [1.742, 8.804, 3.183], [5.129, 8.326, 4.138], [2.971, 7.839, 6.992], [5.42, 1.973, 5.65], [2.132, 4.034, 4.7], [7.157, 1.062, 7.326], [1.089, 7.58, 8.57], [4.99, 4.331, 6.184], [6.64, 0.972, 9.928], [8.693, 5.771, 8.053], [2.099, 6.794, 10.522], [2.327, 11.176, 6.842], [1.552, 1.473, 8.531], [0.935, 10.434, 4.962], [5.212, 4.093, 1.579]], "O": [[3.003, 5.824, 10.919], [2.113, 8.047, 11.089], [1.957, 10.293, 5.856], [4.657, 9.635, 4.212], [3.754, 2.371, 11.056], [1.456, 0.797, 7.344], [9.799, 1.038, 11.008], [10.603, 4.42, 5.236], [9.517, 10.968, 3.292], [6.415, 3.799, 2.145], [9.507, 2.482, 8.768], [11.089, 3.613, 7.435], [8.284, 0.408, 6.932], [6.52, 1.898, 6.438], [11.266, 0.081, 5.156], [6.6, 0.926, 8.568], [4.289, 9.532, 0.22], [11.249, 8.082, 8.038], [8.726, 2.757, 1.395], [5.921, 10.313, 6.387], [2.781, 5.13, 4.206], [0.388, 1.15, 2.786], [8.952, 8.281, 9.406], [2.298, 8.094, 8.149], [1.801, 7.485, 3.553], [7.848, 0.288, 1.423], [2.683, 2.136, 8.942], [6.964, 11.019, 3.911], [0.534, 1.422, 9.432], [2.457, 9.257, 2.107], [6.48, 8.181, 3.967], [8.234, 5.256, 0.842], [9.83, 11.153, 8.661], [8.867, 4.473, 7.685], [5.123, 5.416, 6.72], [8.716, 4.4, 3.366], [8.162, 6.027, 9.301], [9.108, 6.812, 7.25], [5.039, 5.166, 0.744], [2.029, 2.892, 3.952], [1.941, 2.609, 1.274], [7.4, 1.87, 10.609], [9.206, 9.515, 7.092], [7.757, 7.397, 11.211], [4.13, 3.31, 1.873], [4.33, 7.243, 4.187], [1.548, 4.065, 5.948], [4.166, 8.461, 6.78], [4.035, 7.198, 1.297], [11.209, 3.723, 2.729], [4.922, 0.941, 4.918], [7.211, 6.877, 2.165], [1.152, 6.602, 9.541], [2.434, 6.998, 6.065], [3.594, 11.061, 7.32], [0.923, 9.672, 3.838], [5.023, 9.689, 8.947], [7.936, 9.118, 2.339], [3.37, 0.221, 10.106], [4.763, 3.198, 5.558], [9.788, 2.127, 4.306], [5.907, 0.107, 10.68]], "Si": [[4.694, 9.865, 7.375], [10.242, 1.208, 9.46], [8.039, 10.68, 2.745], [2.847, 6.715, 4.523], [9.642, 8.197, 7.929], [7.994, 4.089, 1.942], [8.441, 1.465, 0.49], [3.214, 8.542, 0.88], [10.061, 3.689, 3.904], [10.536, 0.753, 3.872], [5.66, 10.778, 4.822], [4.627, 10.514, 10.293], [1.1, 2.601, 2.648]]}}, "run_times": ["melt and quench on the learned potential PET-MAD-S 1.6 (with VASP's single points, to correct its pressure), 6 runs (99 atoms): 6,152 to 10,093 s each on 4 vCPUs (AMD EPYC).", "r²SCAN+rVV10 relaxation in VASP, 6 runs (99 atoms): 275 to 1,279 s each on 16 vCPUs (AMD EPYC, Intel Xeon).", "r²SCAN response to a field in VASP, 4 runs (99 atoms): 839 to 1,446 s each on 16 vCPUs (AMD EPYC).", "r²SCAN response to a field in VASP (again, by damped steps, as the Born charges had missed their sum rule), 4 runs (99 atoms): 1,218 to 2,080 s each on 16 vCPUs (AMD EPYC, Intel Xeon).", "r²SCAN+rVV10 force constants in VASP, 4 runs (99 atoms): 429 to 617 s each on 16 vCPUs (AMD EPYC, Intel Xeon).", "r²SCAN+rVV10 elastic constants in VASP, 6 runs (99 atoms): 651 to 1,159 s each on 16 vCPUs (AMD EPYC).", "HSE06 levels in VASP, 4 runs (99 atoms): 124 to 151 s each on 16 vCPUs (AMD EPYC, Intel Xeon).", "r²SCAN optical spectrum in VASP, 4 runs (99 atoms): 510 to 611 s each on 16 vCPUs (AMD EPYC)."]}